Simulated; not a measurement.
{"formula": "Mg2Pt4In3", "space_group": "Cmce", "property": "electric field gradients and quadrupole couplings", "method": {"name": "r²SCAN", "program": "dft", "known_error": "These runs use's own PAW data, which differ from the ground state's."}, "notes": ["The gradients are for atoms at rest. Vzz is the tensor's principal value of largest size. A coupling is the size of eQVzz/h, for the isotope's tabulated quadrupole moment Q (Stone, IAEA, INDC(NDS)-0833, 2021). A site's number counts its element's sites in the structure's order.", "Spin–orbit coupling is left out, which can move the gradients at and beside Pt and In. In our tests it moved some heavy elements' by next to nothing, and Bi's in Bi₂Se₃ by over half.", "At Mg, In1 and In2, a coarser mesh of k-points may change the gradient by up to a quarter, or by 0.04 × 10²¹ V/m² where it is small."], "caution": "Some of these results are doubtful; see the notes after them.", "values": {"sites": {"Mg": {"Vzz_1e21_V_per_m2": -2.25, "asymmetry": 0.98, "isotope": "25Mg", "quadrupole_coupling_size_MHz": 10.8, "highest_NQR_line_MHz": 2.88}, "Pt1": {"Vzz_1e21_V_per_m2": -19.1, "asymmetry": 0.15, "Vzz_axis": "at 39° to its shortest bond (to In)"}, "Pt2": {"Vzz_1e21_V_per_m2": -18.1, "asymmetry": 0.33, "Vzz_axis": "at 33° to its shortest bond (to In)"}, "In1": {"Vzz_1e21_V_per_m2": -18.9, "asymmetry": 0.4, "isotope": "115In", "quadrupole_coupling_size_MHz": 353, "highest_NQR_line_MHz": 58.1}, "In2": {"Vzz_1e21_V_per_m2": 10.4, "asymmetry": 0.15, "isotope": "115In", "quadrupole_coupling_size_MHz": 194, "highest_NQR_line_MHz": 32.2}}}, "structure": {"cell": {"a": 5.771, "b": 17.383, "c": 6.889}, "sites": [["Mg", "8f", 0, 0.0924, 0.4087], ["Pt", "8e", 0.25, 0.4196, 0.25], ["Pt", "8f", 0, 0.1581, 0.0475], ["In", "4a", 0, 0, 0], ["In", "8e", 0.25, 0.261, 0.25]], "relaxed_in": "r²SCAN", "starting_structure": "a guess, made by putting other elements into a known structure and scaling its cell"}, "ground_state": {"method": "r²SCAN", "program": "dft", "energy_above_hull_meV_per_atom": 153, "magnetic_order": "none"}, "notes_on_the_results": {"notes": ["By Löwdin's projections in the DFT code, Pt1's d orbitals hold 9.22 electrons, and dxy + dx²−y² − (dxz + dyz)/2 − dz² is +0.11, with z along the axis of Vzz; Pt2's d orbitals hold 9.21 electrons, and dxy + dx²−y² − (dxz + dyz)/2 − dz² is +0.10, with z along the axis of Vzz. These counts move charge from anions to cations, so they compare only between sites with like neighbours, and to about 0.03 electron. A positive imbalance makes Vzz more positive, but uneven p orbitals, which aren't counted, often outweigh it.", "The gradient at Pt1 and Pt2 is what is left of large parts that cancel.", "We haven't compared a gradient at Pt1 and Pt2 with measurement, so the known error doesn't cover it.", "Where the asymmetry is near 1, Vzz's sign and axis say little."]}, "run_times": {"this_property": ["r²SCAN single point with electric field gradients (18 atoms, 540 k-points): 2.0 min on 4 vCPUs (Intel Xeon).", "r²SCAN single point with electric field gradients on a coarser k-mesh as a check (18 atoms, 240 k-points): 94 s on 4 vCPUs (Intel Xeon).", "r²SCAN single point (18 atoms, 240 k-points): 32 s on 16 vCPUs (Intel Xeon).", "Together these used 23 vCPU-minutes."]}}